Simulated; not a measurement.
{"formula": "VO(PO4)", "space_group": "P4/n", "property": "point defect", "of": {"defect": "S on O's site", "site": ["O", "2c", 0.25, 0.25, 0.7458]}, "method": {"name": "HSE06 supercell at one k-point, with the atoms held where r²SCAN+rVV10 left them after a search in PBEsol, and corrected for its size", "program": "VASP 6.6.1, with our DFT code for the band gap and the permittivities, and pydefect 0.10.1 for the correction", "known_error": "This sort of defect wasn't checked systematically, but donors' levels deeper than 0.1 eV were 0.3 eV from measured ones on average, and anion vacancies' 0.5 eV."}, "notes": ["Charges from +4 to −2 were calculated, in a supercell of 84 atoms whose images lie 9.7 Å apart. There, at one mean-value k-point, away from Γ, VASP relaxed 26 defect structures with PBEsol, and then, with r²SCAN+rVV10, the best at each charge that the defect held. A relaxation stops, often at its first step in the second functional, once it is predicted to gain under 4 meV more in the first or 8 meV in the second, and that gain is counted. One that runs out of steps may have up to 50 meV left. The size correction (after Kumagai and Oba) uses a static permittivity of 3.8 to 18.3 by axis. Of two sites it is on the one that is lowest at a charge of 0, by 0.67 eV in PBEsol. Its other charges were started only there, and on another site its levels may differ.", "No charge more positive than +4 was calculated, though it may reach one, so a level may be missing. An electron that might trap itself beside it wasn't sought. Only the nearest neighbours are listed, so longer bonds may be left out.", "In such a compound of V, HSE06's gap may be too wide as well as too narrow, and the levels' depths err with it.", "The remaining notes are on the crystal's structure and ground state.", "The gap in r²SCAN+rVV10 is typically 20 to 30% too narrow, by our tests."], "caution": "Some of these results are doubtful; see the notes after them.", "structure": {"origin_choice": 2, "cell": {"a": 6.16, "c": 4.156}, "sites": [["V", "2c", 0.25, 0.25, 0.1235], ["P", "2a", 0.25, 0.75, 0], ["O", "2c", 0.25, 0.25, 0.7458], ["O", "8g", 0.0486, 0.7272, 0.7845]], "relaxed_in": "r²SCAN+rVV10", "starting_structure": "a calculated one from the Materials Project"}, "values": {"host_band_gap_eV": 3.1, "stable_charges": null, "transition_levels": [{"charges": "+4/0", "above_valence_band_eV": null, "below_conduction_band_eV": null}]}, "ground_state": {"method": "r²SCAN+rVV10", "program": "our DFT code", "energy_above_hull_meV_per_atom": 21, "magnetic_order": "none"}, "notes_on_the_results": {"notes": ["VASP then ran HSE06 on five of the defect's structures and on the perfect cell, with the atoms held. Those are the states that were stable in r²SCAN or might become so, and the hybrid hasn't tested any other charge. The valence-band top is the perfect cell's highest level, moved by r²SCAN's step from its k-point to the true top, and the gap of 3.1 eV is HSE06's by our DFT code.", "The study in r²SCAN has these doubts. At a charge of +3 the search missed a lower structure, that of the next charge, so its energy and levels aren't settled. The hybrid ran only on its structures, so a level beside a charge of +3 isn't settled here either.", "As the Fermi level rises through the gap, the defect's charge seems to go from +4 to 0. (+4/0) isn't settled, and came out 1.25 eV above the valence-band top and 1.85 eV below the conduction-band bottom. It takes more than one electron at once (negative U), and there the charge +3 lies 0.51 eV higher, +2 lies 0.47 eV higher and +1 lies 0.24 eV higher. No negative state was found to be stable in the gap.", "Counting from the valence-band top, the study from r²SCAN+rVV10's energies, in the same gap, has (+4/0) at 1.23 eV. Not all of that study's levels are settled.", "At a charge of 0, it has 1 V at 1.97 Å, where O had 1 V at 1.57 Å. At a charge of +4, it has 2 O at 1.64 to 1.68 Å, where O had 1 V at 1.57 Å (of which 1 V is now 2.59 Å away), and lies 1.2 Å off the site, and one V atom has moved 0.9 Å away from the defect's site.", "At a charge of +4, HSE06 leaves a force of 2.3 eV/Å, net of any in the perfect cell, on an atom, so that state might gain up to some tenths of an eV by relaxing.", "The remaining notes are on the crystal's structure and ground state.", "The crystal lies 21 meV per atom above another structure of this formula, one from the Materials Project in space group P4/n too but with its atoms arranged differently."]}, "run_times": {"this_property": ["Our DFT code, r²SCAN single point, 2 runs (14 atoms): 7 s (54 k-points) and 11 s (216 k-points) on 4 vCPUs (AMD EPYC).", "Our DFT code, r²SCAN single point with band energies, 3 runs (14 atoms): from 6 s (54 k-points, bands at 6 k-points) to 12 s (54 k-points, bands at 67 k-points) on 4 vCPUs (AMD EPYC), summing to 28 s.", "Our DFT code, HSE06 single point with band energies (14 atoms, 54 k-points, bands at 1 k-point): 34 s on 16 vCPUs (AMD EPYC).", "Our DFT code, r²SCAN DFPT Γ-point phonons, permittivity and Born charges with their ground state (14 atoms, 90 k-points, further k-points of its own for the field's response): 34 s on 16 vCPUs (AMD EPYC).", "pydefect, finite-size charge corrections, 31 runs: 2 to 3 s each on 4 vCPUs, summing to 74 s.", "Its runs, timed or not, include those on the perfect crystal, and the semilocal search for the defect's structures."]}}